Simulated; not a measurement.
{"formula": "HfFeP", "space_group": "P-62m", "property": "orbital make-up of the electronic states", "method": {"name": "r²SCAN, with Löwdin's projections of the states", "program": "our DFT code", "known_error": "In our tests on 61 crystals, our DFT code and VASP agreed within 0.05 eV on a centre and 1 point on a share nine times in ten, but another choice of orbitals often changes a share by 10 to 60% of itself, and typically moves a centre by 0.1 eV, or by 0.3 for an early metal's d and 0.7 for a metal's p."}, "notes": ["Our DFT code projects the states on free atoms' orbitals, made orthogonal by Löwdin's method, and our own script averages over energy, so counts and shares are approximate.", "A shell's centre is the mean energy of the middle 80% of its filled states, over all its element's atoms, and its marks are the means around their 10% and 90% points. Its count includes its share of the bonds, so a formally empty shell has one too.", "Energies are from the Fermi level, and states are counted down to −12 eV, or −17 for Hf 5d and P 3p. A shell may have gaps between its marks, so its centre is a mean and needn't be a level. Weight in a distant band can pull a mark far out, and the centre too.", "Densities of states are of both spins, and are converged to about 5%, except beside narrow peaks and in dips. Those at the Fermi level are averaged over about 0.1 eV, so beside a steep edge they take in its tail.", "The rest of the states lies in shells that aren't named, such as most elements' outer s, or in no orbital, as between the atoms. Most metals' empty p shells aren't projected on, so their neighbours' counts and shares take in part of that weight.", "These states are calculated without spin–orbit coupling, which would split Hf 5d.", "The remaining notes are on the crystal's structure and ground state.", "r²SCAN can give a metal moments that are too large, or that the real one lacks, and can choose the wrong order."], "caution": "The crystal's structure or ground state is in some doubt; see the notes after the results.", "values": {"filled_shells": {"Hf 5d": {"electrons_per_atom": 3.4, "centre_eV": -3.65, "lower_mark_eV": null, "upper_mark_eV": -1.0}, "Fe 3d": {"electrons_per_atom": 6.9, "centre_eV": -2.48, "lower_mark_eV": -4.8, "upper_mark_eV": -0.9}, "P 3p": {"electrons_per_atom": 3.7, "centre_eV": -5.38, "lower_mark_eV": -7.3, "upper_mark_eV": -2.8}}, "states_at_the_fermi_level_per_eV_per_atom": 0.28, "mean_states_per_eV_per_atom_in_ranges_from_the_fermi_level": {"−1.5 to 0 eV": 0.54, "−0.3 to 0 eV": 0.25, "0 to 0.3 eV": 0.38, "0 to 1.5 eV": 0.63}, "shares_at_the_fermi_level_percent": {"Fe 3d": 44, "Hf 5d": 39, "P 3p": 8, "the rest": 9}, "states_at_the_fermi_level_per_eV_per_atom_of_its_element": {"Hf 5d": 0.33, "Fe 3d": 0.37, "P 3p": 0.063}}, "structure": {"cell": {"a": 6.449, "c": 3.499}, "sites": [["Hf", "3f", 0.4058, 0, 0], ["Fe", "3g", 0.7496, 0, 0.5], ["P", "1a", 0, 0, 0], ["P", "2d", "1/3", "2/3", 0.5]], "relaxed_in": "r²SCAN", "starting_structure": "a calculated one from the Alexandria database"}, "ground_state": {"method": "r²SCAN", "program": "our DFT code", "energy_above_hull_meV_per_atom": 0, "magnetic_order": "antiferromagnetic"}, "notes_on_the_results": {"notes": ["Part of Hf 5d lies far down, among the s bands, which pull its lower mark down to −9.1 eV, so that isn't given as a value.", "Within 1.5 eV of the Fermi level the density of states, per eV and atom and averaged over about 0.1 eV, is highest (1.01) at −1.05 eV. Within 1.5 eV of the Fermi level it is lowest (0.18) at −0.30 eV.", "The remaining notes are on the crystal's structure and ground state.", "A non-collinear magnetic order, of which none was calculated, is likely to be lower.", "In its magnetic order, a distortion shifts atoms by up to 0.02 Å, which is averaged out in the structure that is given."]}, "run_times": {"this_property": ["Our DFT code, r²SCAN single point with density of states (18 atoms, 240 k-points, 1,140-point k-mesh for the density of states, spin-polarised): 3.2 min on 16 vCPUs (AMD EPYC)."]}}